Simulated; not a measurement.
{"formula": "Ta2Pt3S8", "space_group": "Pbam", "property": "Seebeck coefficient against doping and temperature", "of": {"carriers": "holes"}, "method": {"name": "Boltzmann equation at a constant relaxation time, on HSE06's bands with spin–orbit coupling, as our own script fitted them to its levels and r²SCAN's", "program": "The DFT code and BoltzTraP2 26.3.1", "known_error": "In our tests on 16 doped crystals with gaps under 1 eV in r²SCAN, it missed 66 measured coefficients by 20 μV/K in the median, and nine in ten by under 70."}, "notes": ["BoltzTraP2 interpolated the bands from 247 k-points that symmetry leaves distinct, and misses further points near the edges by about 2 meV.", "Each mass is that of one parabolic band with as many holes and the same conductivity or Seebeck coefficient. Those are of the holes alone, and count the undoped crystal's own among them.", "The values without an axis are for grains of all orientations side by side.", "While one sign of carrier conducts, the coefficient depends on how the relaxation time changes with energy, and not on its length. The second set of values has scattering in proportion to the density of states, which in doped crystals missed measurements by more, nearly always falling short, and sometimes had the wrong sign.", "The highest power factor is sought among the dopings of 10¹⁷ to 10²¹ per cm³ that give the coefficient the carriers' own sign, and leave the Fermi level within 0.5 eV of the gap.", "Doping only moves the Fermi level in the static crystal's bands, which is crude at 10²¹ per cm³. Phonon drag and polarons are left out, and whether the crystal can be so doped or so heated isn't calculated."], "caution": "Some of these results are doubtful; see the notes after them.", "structure": {"cell": {"a": 10.618, "b": 14.634, "c": 3.46}, "sites": [["Pt", "2a", 0, 0, 0], ["Pt", "4g", 0.1416, 0.2751, 0], ["Ta", "4h", 0.199, 0.8761, 0.5], ["S", "4g", 0.0321, 0.8427, 0], ["S", "4g", 0.2204, 0.9982, 0], ["S", "4h", 0.0703, 0.372, 0.5], ["S", "4h", 0.2362, 0.7107, 0.5]], "relaxed_in": "r²SCAN", "starting_structure": "a calculated one from the Materials Project"}, "values": {"net_doping_per_cm3": [1e+18, 1e+19, 1e+20, 1e+21], "seebeck_coefficient_microvolt_per_K": {"300 K": [542, 343, 150, 17], "600 K": [610, 412, 216, 53], "900 K": [584, 458, 263, 93]}, "seebeck_coefficient_with_scattering_by_density_of_states_microvolt_per_K": {"300 K": [518, 320, 126, -35], "600 K": [574, 375, 177, -14], "900 K": [532, 410, 213, 20]}, "seebeck_coefficient_by_axis_microvolt_per_K": {"a": {"300 K": [549, 351, 153, -10], "600 K": [603, 405, 206, 31], "900 K": [633, 444, 247, 75]}, "b": {"300 K": [560, 361, 169, 30], "600 K": [638, 440, 244, 62], "900 K": [667, 480, 283, 94]}, "c": {"300 K": [529, 331, 140, 24], "600 K": [602, 404, 210, 61], "900 K": [505, 457, 264, 105]}}, "conductivity_over_relaxation_time_1e18_per_ohm_m_s": {"300 K": [0.023, 0.23, 2.3, 15], "600 K": [0.021, 0.21, 2.1, 13], "900 K": [0.018, 0.17, 1.6, 11]}, "conductivity_over_relaxation_time_by_axis_1e18_per_ohm_m_s": {"a": {"300 K": [0.024, 0.24, 2.6, 11], "600 K": [0.023, 0.23, 2.2, 11], "900 K": [0.018, 0.17, 1.6, 9.3]}, "b": {"300 K": [0.012, 0.12, 1.3, 15], "600 K": [0.014, 0.14, 1.4, 12], "900 K": [0.013, 0.12, 1.2, 9.5]}, "c": {"300 K": [0.032, 0.32, 3.0, 18], "600 K": [0.027, 0.27, 2.6, 16], "900 K": [0.024, 0.21, 2.0, 14]}}, "undoped_seebeck_coefficient_microvolt_per_K": {"600 K": -385, "900 K": -332}, "undoped_seebeck_coefficient_with_scattering_by_density_of_states_microvolt_per_K": {"600 K": -392, "900 K": -370}, "undoped_seebeck_coefficient_by_axis_microvolt_per_K": {"a": {"600 K": 830, "900 K": 450}, "b": {"600 K": 578, "900 K": 451}, "c": {"600 K": -730, "900 K": -557}}, "undoped_conductivity_over_relaxation_time_1e18_per_ohm_m_s": {"600 K": 0.00011, "900 K": 0.008}, "undoped_conductivity_over_relaxation_time_by_axis_1e18_per_ohm_m_s": {"a": {"600 K": 4.8e-05, "900 K": 0.0031}, "b": {"600 K": 3.4e-05, "900 K": 0.0023}, "c": {"600 K": 0.00026, "900 K": 0.019}}, "undoped_carriers_of_each_sign_per_cm3": {"600 K": 1800000000000000.0, "900 K": 1.4e+17}, "fermi_level_below_the_valence_band_top_eV": {"300 K": [-0.1, -0.04, 0.03, 0.23], "600 K": [-0.26, -0.14, 0.0, 0.21], "900 K": [-0.43, -0.26, -0.07, 0.17]}, "conductivity_mass_in_electron_masses": {"300 K": [1.2, 1.2, 1.2, 1.9], "600 K": [1.3, 1.3, 1.4, 2.2], "900 K": [1.7, 1.7, 1.7, 2.6]}, "seebeck_mass_in_electron_masses": {"300 K": [1.5, 1.4, 1.3, 0.57], "600 K": [1.2, 1.2, 1.2, 0.89], "900 K": [1.2, 1.2, 1.2, 1.1]}, "highest_power_factor_over_relaxation_time_1e10_W_per_m_K2_s": {"300 K": 5.2, "600 K": 10, "900 K": 14}, "doping_at_that_power_factor_per_cm3": {"300 K": 9e+19, "600 K": 2e+20, "900 K": 3e+20}, "seebeck_coefficient_at_that_power_factor_microvolt_per_K": {"300 K": 159, "600 K": 173, "900 K": 179}, "gap_of_these_bands_eV": 1.15}, "ground_state": {"method": "r²SCAN", "program": "dft", "energy_above_hull_meV_per_atom": 0, "magnetic_order": "none"}, "notes_on_the_results": {"notes": ["The bands are r²SCAN's, corrected by a fit to HSE06's own levels at 48 k-points. Near the edges the fit misses a point that is left out of it by about 13 meV, on average.", "The bands have a gap of 1.15 eV, against a gap of 0.80 eV in r²SCAN with spin–orbit coupling.", "Within 0.3 eV of their top, the valence bands have maxima at Γ (one valley). Near the valence band's top the fit misses one of HSE06's own levels by 55 meV, so a valley there may be only the fit's, and the holes' masses and coefficients may be well off.", "The undoped crystal's own electrons and holes change the coefficient by 10 μV/K or more up to 10¹⁸ per cm³ at 900 K, and the second set's often at heavier doping and lower temperature too. Those values hang on the gap, and on giving electrons and holes the same relaxation time.", "The undoped values hang on the gap, and the coefficient above all on the assumption that electrons and holes have the same relaxation time. At 600 K they hold only for a perfect crystal, since a real one's defects can outnumber so few carriers. At 600 K the coefficient can be tens of μV/K off, since the sums count no state over 18 kT from the Fermi level. At 300 K the gap is too wide for the sums to give them.", "The remaining notes are on the crystal's structure and ground state.", "At its size, the gap in r²SCAN is typically 20 to 40% too narrow, by our tests, and can be under half the real one."]}, "run_times": {"this_property": ["r²SCAN+SOC single point with band energies, 9 runs (26 atoms, 42 k-points): from 28 s (bands at 6 k-points) to 89 s (bands at 48 k-points) on 16 vCPUs (AMD EPYC), summing to 9.1 min.", "Gaussian-process model of a hybrid's correction to the bands, 4 runs: 2 to 4 s each on 4 vCPUs (Intel Xeon), summing to 10 s.", "HSE06+SOC single point with band energies, 7 runs (26 atoms, 10 k-points, bands at 6 k-points, light settings): 1.8 to 2.8 min each on 32 vCPUs, summing to 15 min.", "BoltzTraP2, band interpolation and Boltzmann transport (26 atoms, 16 bands, 247 irreducible k-points): 4 s on 4 vCPUs (Intel Xeon).", "BoltzTraP2, band interpolation and search for valleys (26 atoms, 16 bands, 247 irreducible k-points): 3 s on 4 vCPUs (Intel Xeon).", "Together these used 10 vCPU-hours."]}}